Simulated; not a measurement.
{"formula": "C12H16Cu2N8", "space_group": "Fdd2", "property": "spin–orbit splittings at the band edges", "method": {"name": "r²SCAN with spin–orbit coupling", "program": "dft", "known_error": "In our tests on 11 semiconductors with no atom heavier than tellurium, r²SCAN's split-off energies were typically 5% under the measured ones (in Carrier and Wei, arXiv:cond-mat/0403409), while its gaps are usually too narrow, and its spin splittings have had only one test against measurement (Sakano et al., arXiv:1205.3005)."}, "notes": ["The bands, and so the gap, were made self-consistent with spin–orbit coupling, with no atom moved.", "Coordinates of k are in the reciprocal axes of the conventional cell.", "The remaining notes are on the crystal's structure and ground state.", "The gap in r²SCAN+rVV10 is typically 20 to 30% too narrow, by our tests."], "caution": "The crystal's structure or ground state is in some doubt; see the notes after the results.", "structure": {"cell": {"a": 15.59, "b": 24.764, "c": 7.588}, "sites": [["Cu", "16b", 0.0838, 0.1706, 0.012], ["C", "16b", 0.0033, 0.2553, 0.7886], ["C", "16b", 0.0149, 0.4233, 0.8045], ["C", "16b", 0.0391, 0.4814, 0.7633], ["C", "16b", 0.0626, 0.3915, 0.3266], ["C", "16b", 0.0905, 0.3858, 0.7791], ["C", "16b", 0.107, 0.2938, 0.9155], ["N", "16b", 0.0008, 0.3053, 0.7281], ["N", "16b", 0.0008, 0.3691, 0.375], ["N", "16b", 0.0678, 0.2462, 0.9036], ["N", "16b", 0.0676, 0.3296, 0.8112], ["H", "16b", 0.0075, 0.0795, 0.441], ["H", "16b", 0.0376, 0.0894, 0.218], ["H", "16b", 0.0416, 0.2756, 0.2498], ["H", "16b", 0.0707, 0.4833, 0.6345], ["H", "16b", 0.086, 0.4955, 0.8603], ["H", "16b", 0.0879, 0.0541, 0.7455], ["H", "16b", 0.1146, 0.389, 0.6444], ["H", "16b", 0.1076, 0.145, 0.6213]], "relaxed_in": "r²SCAN+rVV10", "starting_structure": "a measured one from the Crystallography Open Database"}, "values": {"r²SCAN_gap_without_the_coupling_eV": 2.88, "r²SCAN_gap_with_the_coupling_eV": 2.87, "valence_top_at": "near k = (0.42, 0.83, 0.33)", "conduction_bottom_at": "near k = (0, 0.83, 0)", "valence_spin_splitting_meV": 2, "conduction_spin_splitting_meV": 0}, "ground_state": {"method": "r²SCAN+rVV10", "program": "dft", "energy_above_hull_meV_per_atom": 201, "magnetic_order": "none"}, "notes_on_the_results": {"notes": ["Without the coupling, neither edge is a threefold level that lies clear of the other bands, so no split-off energy is given.", "Spins at the valence edge: the band's two branches lie 1.8 meV apart. The edge lies 0.165 Å⁻¹ from the zone-boundary point k = (0.5, 0.5, 0.5), where time reversal makes them meet, and 22 meV higher than the band there. That is more than the splitting, so the edge has been moved by something else, and no linear coefficient describes it. Close to that point the band's branches part by 2αk, with α of 0.19 eV Å along [1 0 1] and next to nothing across it, which doesn't count as the edge's.", "Spins at the conduction edge: the band's two branches lie within 1 meV of each other. The edge lies 0.042 Å⁻¹ from the zone-boundary point k = (0, 1, 0), where time reversal makes them meet, and 1.3 meV lower than the band there. That is more than the splitting, so the edge has been moved by something else, and no linear coefficient describes it.", "The remaining notes are on the crystal's structure and ground state.", "Its volume ends 6% smaller than in the measured structure from which it began."]}, "run_times": {"this_property": ["r²SCAN single point (76 atoms, 12 k-points): 28 s on 4 vCPUs (AMD EPYC).", "r²SCAN single point (76 atoms, 75 k-points): 22 s on 16 vCPUs (AMD EPYC).", "r²SCAN single point with band energies, 2 runs (76 atoms, 12 k-points): 26 s (bands at 33 k-points) and 41 s (bands at 46 k-points) on 16 vCPUs (AMD EPYC).", "r²SCAN+SOC single point with band energies (76 atoms, 12 k-points, with a search for the band edges over many further k-points): 2.7 min on 16 vCPUs (AMD EPYC).", "Together these used 69 vCPU-minutes."]}}